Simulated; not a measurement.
{"formula": "BiAlF6", "space_group": "R-3", "property": "infrared spectrum", "method": {"name": "r²SCAN, from the harmonic vibrations at Γ and the Born charges", "program": "dft", "known_error": "In our tests of r²SCAN on 200 measured infrared and Raman lines of 41 crystals, half of the frequencies were within 1.6% and nine in ten within 7%, soft ones worst, but no intensity was compared with a measurement."}, "notes": ["By symmetry, the optical modes are 3Ag + 3Eg, seen in Raman spectra alone; and 4Au + 4Eu, seen in infrared spectra alone.", "Only a few kinds of bond are examined in naming a mode's motion, so it may also stretch others.", "The lines are at their harmonic, transverse frequencies. Stability away from Γ wasn't calculated. Intensities are areas, averaged over directions and for a mole of the formula as it's written. A relative one has the largest as 100, and is null where symmetry forbids the line. Brackets give the direction of the field that is absorbed. Only the main shares of the kinetic energy are given.", "The values leave out spin–orbit coupling.", "The remaining notes are on the crystal's structure and ground state.", "Without spin–orbit coupling, the gap in r²SCAN of a compound of Pb, Bi or Po can be far wider than the real one, as it is in PbTe and Bi₂Te₃.", "With spin–orbit coupling a gap in r²SCAN is usually too narrow, so it needn't be nearer the real one than the gap without."], "structure": {"cell": {"a": 5.199, "c": 14.19}, "sites": [["Bi", "3a", 0, 0, 0], ["Al", "3b", 0, 0, 0.5], ["F", "18f", 0.0044, 0.2856, 0.5739]], "relaxed_in": "r²SCAN", "starting_structure": "a calculated one from the Alexandria database"}, "values": {"infrared_active_lines": 8, "strongest_line_cm-1": 531, "its_intensity_km_per_mol": 1357, "total_intensity_km_per_mol": 3361, "highest_polar_longitudinal_frequency_cm-1": 692, "lines": [{"frequency_cm-1": 123, "symmetry": "Au (∥ c)", "relative_intensity": 8, "raman_active": false, "kinetic_energy": "F 68%, Bi 29%"}, {"frequency_cm-1": 126, "symmetry": "Eg", "relative_intensity": null, "raman_active": true, "kinetic_energy": "F 100%", "motion": "turns AlF₆ groups"}, {"frequency_cm-1": 132, "symmetry": "Eu (⊥ c)", "relative_intensity": 20, "raman_active": false, "kinetic_energy": "F 64%, Bi 31%"}, {"frequency_cm-1": 194, "symmetry": "Eu (⊥ c)", "relative_intensity": 13, "raman_active": false, "kinetic_energy": "F 89%", "motion": "bends AlF₆ groups"}, {"frequency_cm-1": 216, "symmetry": "Ag", "relative_intensity": null, "raman_active": true, "kinetic_energy": "F 100%", "motion": "turns AlF₆ groups"}, {"frequency_cm-1": 233, "symmetry": "Au (∥ c)", "relative_intensity": 22, "raman_active": false, "kinetic_energy": "F 92%", "motion": "bends AlF₆ groups"}, {"frequency_cm-1": 307, "symmetry": "Ag", "relative_intensity": null, "raman_active": true, "kinetic_energy": "F 100%", "motion": "bends AlF₆ groups"}, {"frequency_cm-1": 325, "symmetry": "Eg", "relative_intensity": null, "raman_active": true, "kinetic_energy": "F 100%", "motion": "bends AlF₆ groups"}, {"frequency_cm-1": 374, "symmetry": "Au (∥ c)", "relative_intensity": 0, "raman_active": false, "kinetic_energy": "F 71%, Al 25%", "motion": "bends AlF₆ groups"}, {"frequency_cm-1": 386, "symmetry": "Eu (⊥ c)", "relative_intensity": 24, "raman_active": false, "kinetic_energy": "F 77%, Al 20%", "motion": "bends AlF₆ groups"}, {"frequency_cm-1": 429, "symmetry": "Eg", "relative_intensity": null, "raman_active": true, "kinetic_energy": "F 100%", "motion": "stretches Al–F antisymmetrically"}, {"frequency_cm-1": 531, "symmetry": "Eu (⊥ c)", "relative_intensity": 100, "raman_active": false, "kinetic_energy": "Al 62%, F 38%", "motion": "stretches Al–F antisymmetrically"}, {"frequency_cm-1": 541, "symmetry": "Au (∥ c)", "relative_intensity": 60, "raman_active": false, "kinetic_energy": "Al 63%, F 37%", "motion": "stretches Al–F antisymmetrically"}, {"frequency_cm-1": 595, "symmetry": "Ag", "relative_intensity": null, "raman_active": true, "kinetic_energy": "F 100%", "motion": "stretches Al–F symmetrically"}]}, "ground_state": {"method": "r²SCAN", "program": "dft", "energy_above_hull_meV_per_atom": 52, "magnetic_order": "none"}, "notes_on_the_results": {"notes": ["The Born charges, as means over directions and each element's atoms, are 4.07 for Bi, 3.33 for Al and −1.23 for F. A line's dipole needn't follow from the mean Born charges, since their principal values run from −2.26 to −0.67 for F."]}, "run_times": {"this_property": ["r²SCAN DFPT Γ-point phonons, permittivity and Born charges with their ground state (8 atoms, 98 k-points, further k-points of its own for the field's response): 15 s on 16 vCPUs (Intel Xeon)."]}}